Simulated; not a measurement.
{"formula": "Ru2ZrAl", "space_group": "P4/mmm", "property": "orbital make-up of the electronic states", "method": {"name": "r²SCAN, with Löwdin's projections of the states", "program": "our DFT code", "known_error": "In our tests on 61 crystals, our DFT code and VASP agreed within 0.05 eV on a centre and 1 point on a share nine times in ten, but another choice of orbitals often changes a share by 10 to 60% of itself, and typically moves a centre by 0.1 eV, or by 0.3 for an early metal's d and 0.7 for a metal's p."}, "notes": ["Our DFT code projects the states on free atoms' orbitals, made orthogonal by Löwdin's method, and our own script averages over energy, so counts and shares are approximate.", "A shell's centre is the mean energy of the middle 80% of its filled states, over all its element's atoms, and its marks are the means around their 10% and 90% points. Its count includes its share of the bonds, so a formally empty shell has one too.", "Energies are from the Fermi level, and states are counted down to −12 eV, or −17 for Zr 4d and Al 3p. A shell may have gaps between its marks, so its centre is a mean and needn't be a level. Weight in a distant band can pull a mark far out, and the centre too.", "Densities of states are of both spins, and are converged to about 5%, except beside narrow peaks and in dips. Those at the Fermi level are averaged over about 0.1 eV, so beside a steep edge they take in its tail.", "The rest of the states lies in shells that aren't named, such as most elements' outer s, or in no orbital, as between the atoms. Most metals' empty p shells aren't projected on, so their neighbours' counts and shares take in part of that weight."], "caution": "The crystal's structure or ground state is in some doubt; see the notes after the results.", "structure": {"cell": {"a": 3.158, "c": 6.157}, "sites": [["Ru", "2g", 0, 0, 0.266], ["Zr", "1c", 0.5, 0.5, 0], ["Al", "1d", 0.5, 0.5, 0.5]], "relaxed_in": "r²SCAN", "starting_structure": "a calculated one from the Open Quantum Materials Database"}, "values": {"filled_shells": {"Ru 4d": {"electrons_per_atom": 7.5, "centre_eV": -2.09, "lower_mark_eV": -4.0, "upper_mark_eV": -0.6}, "Zr 4d": {"electrons_per_atom": 2.9, "centre_eV": -2.53, "lower_mark_eV": -4.2, "upper_mark_eV": -0.9}, "Al 3p": {"electrons_per_atom": 2.0, "centre_eV": -3.34, "lower_mark_eV": -6.1, "upper_mark_eV": -0.8}}, "states_at_the_fermi_level_per_eV_per_atom": 0.47, "mean_states_per_eV_per_atom_in_ranges_from_the_fermi_level": {"−1.5 to 0 eV": 1.13, "−0.3 to 0 eV": 0.6, "0 to 0.3 eV": 0.4, "0 to 1.5 eV": 0.23}, "shares_at_the_fermi_level_percent": {"Ru 4d": 49, "Zr 4d": 18, "Al 3p": 16, "the rest": 17}, "states_at_the_fermi_level_per_eV_per_atom_of_its_element": {"Ru 4d": 0.46, "Zr 4d": 0.34, "Al 3p": 0.29}}, "ground_state": {"method": "r²SCAN", "program": "our DFT code", "energy_above_hull_meV_per_atom": 29, "magnetic_order": "none"}, "notes_on_the_results": {"notes": ["Within 1.5 eV of the Fermi level the density of states, per eV and atom and averaged over about 0.1 eV, is highest (1.63) at −0.80 eV. Within 1.5 eV of the Fermi level it is lowest (0.087) at +0.85 eV.", "The remaining notes are on the crystal's structure and ground state.", "Another structure of this formula, one from the Materials Project in space group Fm-3m, lies 26 meV per atom below the crystal."]}, "run_times": {"this_property": ["Our DFT code, r²SCAN single point with density of states (4 atoms, 726 k-points, 4,851-point k-mesh for the density of states): 23 s on 4 vCPUs (Intel Xeon)."]}}